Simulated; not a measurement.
{"material": "amorphous SiO₂/largely crystalline HfO₂ with an oxide layer of 50% P and 50% U", "family": "dipole layers between amorphous silica and largely crystalline hafnia", "design": {"dopant": "U", "codopant": "P", "share": 50}, "added_cations_1e14_per_cm2": {"P": 3.63, "U": 3.63}, "method": "Learned potentials made this structure. NEP89 quenched the two films, and PET-MAD relaxed them, and then, with every mass set to 25 u, melted the middle of the stack at 5000 K, held it at 3200 K for 4.5 ps, cooled it to 1400 K in 9 ps and then to 100 K, and relaxed it. r²SCAN at 500 eV (PAW, Γ point, dipole correction) then relaxed it for up to 12 steps, towards 0.12 eV/Å. Atoms tagged 0 stayed where the potentials put them, and those tagged 2 moved as one body. The undoped stacks' and crystalline oxides' values were calculated beforehand in the DFT code, with the same PAW files. A threshold shift is the vacuum step of a blank, which is the same stack with a layer of HfO₂, less this stack's. In trials with P alone, no chain of bonds joined the silica to the hafnia in 3 of 16 cells. The shift of such a cell is that of two separate faces with the oxide between them, and not of a bonded gate stack.", "check_against_measurements": "This method missed its check: for six elements, differences between mean shifts were 0.32 V off, where 0.25 was allowed and predicting no change gives 0.44. That supports a large change's direction, and not its size. The other quantities are unchecked. No measured shift was compared for P. No measured shift was compared for U.", "limits": "There is no silicon channel, gate metal or fixed charge, and the layer was put at the interface by hand. The potentials have no explicit long-range electrostatics. PET-MAD's energies favour large dipoles more than r²SCAN's do, so it probably exaggerates differences between layers. The slab's free faces can set its gap. The melt's height is fixed by an assumed volume for each oxide, which the added thickness mostly repeats.", "note": "This is one small glass. Its step scatters from glass to glass by 0.6 to 1.2 V, depending on the layer, so only the mean of many is a prediction. A state's shares are as the DFT code divides it among the atoms, and another division would give other shares.", "zero_of_the_shifts": "The blank only adds HfO₂ to HfO₂, which should shift nothing, yet its vacuum step lies 0.26 ± 0.05 V from that of the stack with no layer, for an unknown cause. So the zero of these shifts is unsure by about that much, and those from the blank were mostly more negative than the measured ones.", "threshold_shift_of_all_cells_V": {"mean": -0.467, "standard_error": 0.073, "cells": 119, "mean_from_the_stack_with_no_layer": -0.19}, "r2SCAN": {"vacuum_step_hafnia_less_silica_eV": -0.713, "slab_gap_eV": 0.866, "highest_filled_state_shares": {"O": 0.95, "Si": 0.0, "Hf": 0.05, "P": 0.0, "U": 0.0}, "lowest_empty_state_shares": {"O": 0.11, "Si": 0.0, "Hf": 0.0, "P": 0.0, "U": 0.89}, "threshold_shift_V": -0.749, "largest_force_left_eV_per_angstrom": 0.169, "dopants": {"P": {"effective_coordination_number": 3.93, "oxygen_bond_angstrom": 1.536, "share_of_its_oxygens_on_Si": 0.12, "share_of_its_oxygens_on_Hf": 0.56}, "U": {"effective_coordination_number": 3.82, "oxygen_bond_angstrom": 1.965, "share_of_its_oxygens_on_Si": 0.06, "share_of_its_oxygens_on_Hf": 0.5}}, "Si_O_Si_bridges": 44, "oxygens_on_one_Si": 8, "O_O_bonds": 0}, "structure_from_the_learned_potentials": {"cell_angstrom": [10.5, 10.5, 31.0], "elements": "O Si O O O O O O O O O O O Si Si Si O O Si Si O O O O Si Si O Si Si O Si O Si O O O O Si O Si Si O O O Si O O O O O Si O O O O O O O Si O Si O Si O O Si Si Si Si O O O Hf O O Hf Hf O O O O O O O O O O O O Hf O O O Hf O Hf O O O O O O Hf O Hf O O Hf Hf Hf O O Hf O O O Hf Hf O O O O Hf O Hf Hf O Hf O Hf O Hf O O Hf Hf O O O Hf O O O Hf O O P O O U O O O P O O O O U U O O O O O P O O U O O O P O", "tags": "011001110001000011001101111100011001001110000010100101100001111000110011111211222221112122211112112122211122112122221122112121221122211222111212111111111111111111111111111111", "positions_angstrom": [[9.02, 7.674, 6.338], [2.325, 8.244, 16.02], [2.964, 7.169, 10.975], [6.569, 7.898, 8.948], [5.704, 0.952, 7.99], [3.329, 9.472, 16.248], [5.395, 5.117, 15.612], [2.758, 1.022, 10.621], [7.184, 9.766, 6.4], [5.627, 4.313, 5.772], [6.888, 3.154, 7.657], [3.434, 0.953, 13.417], [9.786, 10.264, 6.298], [10.114, 6.482, 6.676], [3.222, 9.884, 6.618], [6.782, 3.162, 6.029], [10.181, 8.502, 12.805], [7.381, 2.773, 18.039], [4.653, 4.762, 7.038], [9.652, 3.538, 6.313], [5.607, 6.026, 10.601], [0.428, 7.324, 10.547], [3.261, 10.345, 8.17], [5.803, 2.669, 10.033], [5.589, 5.524, 12.126], [1.856, 7.806, 9.965], [1.771, 9.378, 9.827], [9.74, 7.483, 11.623], [9.175, 4.836, 8.935], [6.327, 1.685, 5.538], [5.993, 0.391, 6.466], [8.431, 7.967, 10.827], [1.217, 8.53, 13.341], [0.166, 2.249, 6.171], [3.303, 5.57, 6.613], [9.599, 5.987, 12.261], [5.41, 5.811, 8.004], [2.508, 6.942, 7.03], [6.982, 10.048, 10.468], [6.578, 2.706, 11.435], [7.718, 8.835, 9.656], [2.224, 7.022, 8.623], [3.272, 8.268, 6.538], [9.987, 6.098, 8.268], [8.67, 9.215, 6.829], [1.891, 0.118, 5.997], [6.409, 6.428, 13.13], [4.352, 3.371, 7.874], [6.164, 1.403, 12.288], [10.084, 5.055, 5.866], [0.534, 0.724, 6.701], [9.991, 4.401, 10.237], [1.067, 7.062, 6.319], [2.062, 9.554, 12.441], [8.187, 2.581, 11.252], [8.748, 9.251, 8.45], [8.274, 3.358, 5.457], [9.363, 3.619, 7.896], [5.638, 2.512, 8.463], [4.594, 9.918, 11.623], [6.144, 10.296, 11.844], [4.034, 5.562, 12.709], [10.477, 4.727, 11.731], [4.597, 10.316, 5.898], [0.81, 0.624, 8.33], [6.348, 6.304, 9.204], [3.174, 0.171, 12.031], [2.613, 6.149, 12.172], [2.168, 0.381, 9.22], [7.698, 5.417, 9.199], [6.935, 9.773, 13.167], [1.582, 4.944, 11.808], [0.241, 2.746, 20.129], [10.334, 1.221, 11.238], [7.244, 9.057, 21.794], [1.997, 0.922, 25.11], [1.904, 10.069, 21.418], [5.385, 3.824, 19.748], [3.746, 7.32, 25.542], [3.746, 10.127, 25.483], [7.245, 10.129, 25.49], [7.248, 2.071, 25.541], [3.747, 4.878, 25.488], [0.618, 3.505, 21.901], [7.0, 3.806, 21.783], [3.705, 3.755, 21.853], [8.987, 4.925, 23.534], [3.781, 9.071, 21.896], [8.996, 7.646, 23.727], [8.996, 0.924, 25.113], [5.495, 10.173, 23.529], [7.011, 8.113, 17.987], [1.513, 2.034, 18.705], [5.428, 0.051, 21.332], [0.171, 9.111, 21.946], [1.997, 6.172, 25.115], [0.276, 6.1, 21.281], [5.766, 6.696, 20.441], [8.986, 10.173, 23.529], [0.641, 10.203, 17.733], [7.245, 4.88, 25.496], [5.496, 4.924, 23.534], [5.498, 0.923, 25.114], [7.695, 2.803, 15.548], [5.338, 4.956, 21.407], [3.528, 6.321, 21.475], [3.746, 2.068, 25.54], [0.248, 3.509, 24.015], [0.502, 1.49, 17.053], [1.998, 5.01, 21.503], [1.994, 4.92, 23.532], [7.425, 9.545, 15.943], [3.749, 8.758, 24.012], [1.998, 2.394, 23.723], [5.497, 7.645, 23.729], [1.994, 10.169, 23.527], [3.922, 7.818, 20.225], [7.187, 2.593, 20.155], [0.244, 10.128, 25.48], [0.248, 7.32, 25.54], [5.66, 1.346, 19.707], [3.46, 0.925, 20.792], [0.247, 8.757, 24.011], [8.883, 1.067, 16.672], [7.247, 3.514, 24.018], [9.09, 10.487, 21.37], [7.248, 7.322, 25.543], [3.748, 3.509, 24.014], [9.017, 1.694, 19.962], [3.512, 0.745, 15.449], [0.248, 2.069, 25.54], [8.995, 6.174, 25.118], [5.499, 2.396, 23.729], [1.478, 7.666, 17.278], [7.218, 8.06, 20.02], [5.498, 6.173, 25.119], [8.997, 2.397, 23.727], [0.246, 4.878, 25.486], [5.401, 9.179, 19.874], [0.155, 8.567, 18.584], [3.909, 1.301, 17.519], [1.997, 7.643, 23.725], [3.172, 6.855, 15.777], [7.246, 8.763, 24.015], [6.136, 4.003, 12.232], [3.537, 6.517, 18.636], [8.371, 2.552, 16.919], [7.234, 1.05, 21.58], [9.42, 4.354, 19.927], [3.818, 2.406, 19.1], [8.921, 1.358, 13.348], [1.272, 8.839, 14.917], [10.427, 6.434, 18.891], [9.764, 5.837, 20.156], [5.576, 1.061, 15.275], [1.76, 1.588, 15.616], [1.863, 7.036, 13.287], [1.856, 4.333, 19.613], [2.311, 5.51, 17.599], [7.351, 0.749, 14.649], [0.494, 0.957, 21.153], [7.434, 7.092, 15.774], [2.015, 8.706, 19.881], [9.305, 8.277, 17.04], [10.098, 3.393, 12.61], [9.467, 2.058, 12.054], [9.029, 9.223, 19.763], [5.016, 8.425, 14.404], [5.34, 6.773, 14.977], [3.672, 3.843, 17.723], [9.729, 3.209, 17.23], [8.448, 6.532, 20.458], [7.832, 8.239, 16.689], [1.28, 4.645, 16.451]]}, "structure_after_r2SCAN": {"cell_angstrom": [10.5, 10.5, 31.0], "elements": "O Si O O O O O O O O O O O Si Si Si O O Si Si O O O O Si Si O Si Si O Si O Si O O O O Si O Si Si O O O Si O O O O O Si O O O O O O O Si O Si O Si O O Si Si Si Si O O O Hf O O Hf Hf O O O O O O O O O O O O Hf O O O Hf O Hf O O O O O O Hf O Hf O O Hf Hf Hf O O Hf O O O Hf Hf O O O O Hf O Hf Hf O Hf O Hf O Hf O O Hf Hf O O O Hf O O O Hf O O P O O U O O O P O O O O U U O O O O O P O O U O O O P O", "tags": "011001110001000011001101111100011001001110000010100101100001111000110011111211222221112122211112112122211122112122221122112121221122211222111212111111111111111111111111111111", "positions_angstrom": [[9.02, 7.674, 6.338], [2.093, 8.722, 16.054], [2.942, 7.23, 10.98], [6.569, 7.898, 8.948], [5.704, 0.952, 7.99], [3.035, 10.005, 16.219], [5.005, 5.252, 15.466], [2.689, 1.121, 10.582], [7.184, 9.766, 6.4], [5.627, 4.313, 5.772], [6.888, 3.154, 7.657], [3.252, 1.251, 13.376], [9.786, 10.264, 6.298], [10.114, 6.482, 6.676], [3.222, 9.884, 6.618], [6.782, 3.162, 6.029], [10.185, 8.576, 12.713], [6.956, 3.36, 17.935], [4.653, 4.762, 7.038], [9.652, 3.538, 6.313], [5.599, 6.066, 10.605], [0.406, 7.334, 10.505], [3.261, 10.345, 8.17], [5.813, 2.717, 10.031], [5.562, 5.629, 12.15], [1.84, 7.825, 9.946], [1.765, 9.396, 9.834], [9.722, 7.53, 11.581], [9.175, 4.836, 8.935], [6.327, 1.685, 5.538], [5.993, 0.391, 6.466], [8.399, 7.999, 10.813], [1.192, 8.665, 13.295], [0.166, 2.249, 6.171], [3.303, 5.57, 6.613], [9.559, 6.048, 12.245], [5.41, 5.811, 8.004], [2.508, 6.942, 7.03], [6.933, 10.08, 10.467], [6.562, 2.819, 11.442], [7.688, 8.866, 9.65], [2.224, 7.022, 8.623], [3.272, 8.268, 6.538], [9.987, 6.098, 8.268], [8.67, 9.215, 6.829], [1.891, 0.118, 5.997], [6.289, 6.591, 13.171], [4.352, 3.371, 7.874], [6.133, 1.52, 12.3], [10.084, 5.055, 5.866], [0.534, 0.724, 6.701], [9.991, 4.418, 10.248], [1.067, 7.062, 6.319], [2.066, 9.68, 12.428], [8.175, 2.674, 11.297], [8.748, 9.251, 8.45], [8.274, 3.358, 5.457], [9.363, 3.619, 7.896], [5.638, 2.512, 8.463], [4.534, 10.113, 11.652], [6.101, 10.402, 11.836], [3.991, 5.634, 12.71], [10.449, 4.792, 11.742], [4.597, 10.316, 5.898], [0.81, 0.624, 8.33], [6.348, 6.304, 9.204], [3.107, 0.358, 12.04], [2.574, 6.244, 12.193], [2.168, 0.381, 9.22], [7.698, 5.417, 9.199], [6.852, 9.922, 13.187], [1.545, 5.037, 11.855], [-0.137, 3.358, 20.134], [10.248, 1.203, 11.436], [6.849, 9.752, 21.782], [1.568, 1.642, 25.118], [1.47, 10.729, 21.443], [4.928, 4.49, 19.731], [3.317, 8.04, 25.55], [3.317, 10.847, 25.49], [6.816, 10.849, 25.498], [6.818, 2.791, 25.548], [3.317, 5.598, 25.495], [0.192, 4.177, 21.892], [6.589, 4.499, 21.73], [3.29, 4.445, 21.88], [8.557, 5.644, 23.542], [3.358, 9.781, 21.893], [8.566, 8.366, 23.734], [8.566, 1.644, 25.12], [5.066, 10.892, 23.536], [6.537, 8.928, 17.995], [1.028, 2.613, 18.594], [4.997, 0.739, 21.327], [-0.248, 9.787, 21.942], [1.567, 6.892, 25.122], [-0.17, 6.724, 21.273], [5.39, 7.379, 20.487], [8.556, 10.893, 23.536], [0.081, 10.741, 17.584], [6.815, 5.6, 25.504], [5.066, 5.644, 23.541], [5.068, 1.643, 25.122], [7.174, 3.105, 15.389], [4.922, 5.624, 21.417], [3.105, 7.013, 21.524], [3.317, 2.788, 25.548], [-0.182, 4.229, 24.022], [0.08, 2.06, 16.949], [1.593, 5.661, 21.533], [1.565, 5.64, 23.54], [7.406, 9.748, 15.773], [3.319, 9.478, 24.019], [1.568, 3.114, 23.73], [5.067, 8.365, 23.737], [1.564, 10.889, 23.535], [3.518, 8.483, 20.27], [6.764, 3.266, 20.109], [-0.185, 10.848, 25.488], [-0.182, 8.04, 25.548], [5.218, 2.009, 19.658], [3.022, 1.627, 20.74], [-0.182, 9.477, 24.018], [8.334, 1.499, 16.68], [6.817, 4.234, 24.025], [8.655, 11.167, 21.371], [6.819, 8.042, 25.55], [3.318, 4.229, 24.022], [8.596, 2.373, 19.968], [3.211, 1.261, 15.444], [-0.181, 2.789, 25.547], [8.566, 6.894, 25.125], [5.07, 3.116, 23.736], [1.17, 8.321, 17.311], [6.827, 8.754, 20.018], [5.068, 6.893, 25.126], [8.567, 3.117, 23.734], [-0.184, 5.598, 25.493], [4.99, 9.851, 19.896], [-0.216, 9.174, 18.614], [3.578, 1.951, 17.432], [1.567, 8.363, 23.732], [2.936, 7.313, 15.969], [6.817, 9.483, 24.022], [6.128, 4.112, 12.246], [3.066, 7.086, 18.784], [7.861, 3.013, 16.778], [6.782, 1.748, 21.539], [9.075, 4.979, 19.81], [3.402, 3.045, 19.066], [8.786, 1.58, 13.494], [1.099, 9.088, 14.833], [10.315, 6.968, 18.881], [9.44, 6.449, 20.06], [5.35, 1.12, 15.267], [1.416, 2.028, 15.565], [1.891, 7.18, 13.321], [1.553, 4.82, 19.669], [1.851, 6.119, 17.71], [7.128, 0.967, 14.648], [0.077, 1.611, 21.146], [6.89, 7.342, 16.119], [1.605, 9.387, 19.879], [8.879, 8.449, 17.269], [10.092, 3.472, 12.65], [9.41, 2.146, 12.159], [8.644, 9.916, 19.763], [4.76, 8.617, 14.402], [5.006, 6.937, 14.922], [3.254, 4.445, 17.701], [9.23, 3.698, 16.893], [8.137, 7.221, 20.13], [7.444, 8.572, 16.81], [0.839, 5.243, 16.553]]}, "run_times": ["melt and quench of 2 cells with the learned potential PET-MAD, 64 runs (174 atoms): 2,369 to 5,615 s each on 4 vCPUs (AMD EPYC, Intel Xeon).", "r²SCAN relaxation, 128 runs (174 atoms): 483 to 8,116 s each on 16 vCPUs (AMD EPYC, Intel Xeon).", "HSE06 single point, 4 runs (174 atoms): 619 to 844 s each on 16 vCPUs (AMD EPYC)."]}